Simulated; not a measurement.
{"formula": "CeTe3", "space_group": "Cmcm", "property": "relaxed structure and ground state", "method": {"name": "BLYP", "program": "dft", "in_general": "The crystal is relaxed with density functional theory in a plane-wave PAW code, using BLYP, a GGA functional, with spin. DFT starts from a learned potential's guess (PET-MAD or PET-OMat) where that lies near the starting structure, and from the starting structure too where the guess goes far. A few collinear magnetic orders are tried wherever a moment survives, and the relaxation keeps the starting symmetry unless such an order lowers it. All this is at 0 K, for perfectly ordered crystals, without zero-point energy, spin–orbit coupling, a Hubbard U or long-range dispersion forces.", "caveats": ["The ground state's runs didn't search the filling of the open d or f shell, so a state of lower energy, perhaps with a gap, may have been missed."]}, "notes": ["Ce's 4f electrons are in the valence. Functionals often place such levels poorly, and we haven't tested BLYP on them."], "caution": "Some of these results are doubtful; see the notes after them.", "values": {"volume_Å3_per_atom": 48.27, "density_g_per_cm3": 4.5, "formation_energy_eV_per_atom": -0.975, "band_gap_eV": 0.0, "magnetic_order": "ferromagnetic", "net_spin_moment_μB_per_formula_unit": 0.7, "largest_atomic_spin_moment_μB": 0.78}, "structure": {"cell": {"a": 4.505, "b": 37.599, "c": 4.559}, "sites": [["Ce", "4c", 0, 0.1922, 0.25], ["Te", "4c", 0, 0.2823, 0.25], ["Te", "4c", 0, 0.6245, 0.25], ["Te", "4c", 0, 0.8756, 0.25]], "relaxed_in": "BLYP", "starting_structure": "a calculated one from the Materials Project", "before_relaxation": {"space_group": "Cmcm", "cell": {"a": 4.391, "b": 26.255, "c": 4.393}, "sites": [["Ce", "4c", 0, 0.1689, 0.25], ["Te", "4c", 0, 0.2951, 0.25], ["Te", "4c", 0, 0.5741, 0.25], ["Te", "4c", 0, 0.9261, 0.25]]}}, "notes_on_the_results": {"notes": ["Relaxed CeTe₃: space group Cmcm, 8 atoms in the primitive cell, 48.27 Å³ per atom, 4.50 g/cm³", "Neighbours: Ce has 9 Te at 3.35 to 3.42 Å. Te1 has 5 Ce (4 at 3.35 and 1 at 3.39 Å). Te2 has 4 Te at 3.20 Å and 2 Ce at 3.40 Å. Te3 has 4 Te at 3.20 Å and 2 Ce at 3.42 Å.", "The strongest bonds, judged by their lengths, form layers.", "DFT ends in this structure from a learned potential's guess, which lay near the starting structure.", "Formation energy: −0.975 eV per atom, from fcc Ce (space group Fm-3m) and trigonal Te (space group P3_121).", "Magnetism: undecided, since the lowest states are too close to rank with confidence. One has opposed spins and no net moment, and the results here are for another, which is ferromagnetic, with a net moment of 0.70 μB per formula unit (μ₀M = 0.042 T). The pairs that Te bridges at over 140° are Ce–Te–Ce at 6.41 Å (147°). The moments within atomic spheres, whose radii are about 0.4 of each atom's shortest bond and so grow with it, are Ce 0.78, Te1 −0.04 μB.", "No state is clearly lower than this one, of those found from 14 collinear starts. On the structure relaxed from parallel spins, rougher runs with fewer k-points give the states these energies in meV per Ce, by the share of Ce–Ce pairs that are opposed: none at 4.51 Å, none at 4.53 Å, all at 5.40 Å, none at 6.40 Å and all at 14.64 Å, −17.3; all at 4.51 Å, none at 4.53 Å, half at 5.40 Å, all at 6.40 Å and none at 14.64 Å, −6.3; all at 4.51 Å, none at 4.53 Å, half at 5.40 Å, all at 6.40 Å and all at 14.64 Å, −6.3; none at 4.51 Å, all at 4.53 Å, half at 5.40 Å, all at 6.40 Å and half at 14.64 Å, −2.0; parallel, 0. With each relaxed and with the full k-points, the best other state lies 0.1 meV per Ce lower. That is within these runs' error, and here parallel spins are shown. The list leaves out further states, from +0.2 up.", "Band gap (BLYP): none, so it is a metal. The density of states at the Fermi level, averaged over about 0.1 eV, is 2.18 per eV per atom. Its spin polarisation is 88%, in favour of the majority spin."], "on_the_method": {"caveats": ["Its layers, chains or molecules are all but unbound in this functional, so its volume probably depends on where the relaxation stopped."]}}, "run_times": {"this_calculation": ["BLYP single point, 11 runs: from 21 s (8 atoms, 120 k-points, cell with vacuum, light settings) to 3.1 min (8 atoms, 120 k-points, spin-polarised, cell with vacuum, light settings) on 4 vCPUs, summing to 17 min.", "BLYP single point, 12 runs (spin-polarised): from 17 s (16 atoms, 60 k-points, cell with vacuum, light settings) to 6.3 min (8 atoms, 432 k-points, cell with vacuum) on 16 vCPUs, summing to 19 min.", "BLYP relaxation, 4 runs (8 atoms, spin-polarised): from 2.5 min (140 k-points, cell with vacuum, 12 steps) to 17 min (432 k-points, cell with vacuum, 5 steps) on 16 vCPUs, summing to 39 min.", "BLYP relaxation, with its SCF unconverged, 2 runs (8 atoms, 432 k-points, spin-polarised, cell with vacuum): 75 s to 6.5 min each on 16 vCPUs.", "BLYP single point with band energies (8 atoms, 432 k-points, bands at 162 k-points, spin-polarised, cell with vacuum): 67 s on 16 vCPUs (AMD EPYC).", "Together these used 19 vCPU-hours."]}}